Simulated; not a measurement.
{"formula": "Ba2BiInSe5", "space_group": "Cmc2_1", "property": "point defect", "of": {"defect": "In on Bi's site"}, "method": {"name": "r²SCAN+rVV10 supercell at one k-point, searched from several starting structures in PBEsol, corrected for its size, and set against HSE06's band edges", "program": "VASP 6.6.1, with our DFT code for the band edges and the permittivity, and pydefect 0.10.1 for the correction", "known_error": "This sort of defect wasn't checked systematically, but donors' levels deeper than 0.1 eV were 0.4 eV from measured ones on average, and anion vacancies' 0.6 eV; formation energies were 0.5 eV off for Schottky and Frenkel pairs, nearly all in halides, and a like calculation of neutral oxygen vacancies was 0.8 eV off."}, "notes": ["Charges from 0 to −2 were calculated, in a supercell of 54 atoms whose images lie 11.5 Å apart. There, at one mean-value k-point, away from Γ, VASP relaxed nine defect structures with PBEsol, and then, with r²SCAN+rVV10, the best at each charge that the defect held. A relaxation stops, often at its first step in the second functional, once it is predicted to gain under 4 meV more in the first or 8 meV in the second, and that gain is counted. One that runs out of steps may have up to 50 meV left. The size correction (after Kumagai and Oba) uses a static permittivity of 16 to 37 by axis.", "Only the nearest neighbours are listed, so longer bonds may be left out."], "caution": "Some of these results are doubtful; see the notes after them.", "structure": {"cell": {"a": 4.325, "b": 19.093, "c": 13.23}, "sites": [["Ba", "4a", 0, 0.1134, 0], ["Ba", "4a", 0, 0.129, 0.3735], ["Bi", "4a", 0, 0.2163, 0.6632], ["In", "4a", 0, 0.442, 0.2438], ["Se", "4a", 0, 0.045, 0.6322], ["Se", "4a", 0, 0.2847, 0.0177], ["Se", "4a", 0, 0.3125, 0.32], ["Se", "4a", 0, 0.3585, 0.6843], ["Se", "4a", 0, 0.4957, 0.914]], "relaxed_in": "r²SCAN+rVV10", "starting_structure": "a measured one from the Crystallography Open Database"}, "values": {"host_band_gap_eV": 1.78, "stable_charges": [0], "further_charges_may_be_stable": true, "transition_levels": [], "formation_energy_with_fermi_level_at_valence_band_top_eV": {"0": 0.27, "-1": 2.19, "-2": 4.05}, "formation_energy_with_fermi_level_in_mid_gap_eV": 0.27, "growth_for_these_energies": {"favours_the_defect": "most", "chemical_potentials_from_elements_at_0_K_eV": {"In": -0.58, "Bi": 0.0}, "in_equilibrium_with": ["solid Ba₂In₂Se₅ from the Materials Project"]}, "opposite_growth": {"chemical_potentials_from_elements_at_0_K_eV": {"In": -1.02, "Bi": 0.0}, "in_equilibrium_with": ["solid BaSe from the Materials Project", "solid BaBi₂Se₄ (structure by analogy)"], "adds_to_formation_energy_eV": 0.43}}, "ground_state": {"method": "r²SCAN+rVV10", "program": "our DFT code", "energy_above_hull_meV_per_atom": 0, "magnetic_order": "none"}, "notes_on_the_results": {"notes": ["Aligned by the mean electrostatic potential, HSE06's valence-band top lies 0.20 eV below r²SCAN+rVV10's, and its conduction-band bottom 0.18 eV above r²SCAN+rVV10's, whose gap is 1.40 eV with the supercell's settings. These values leave out spin–orbit coupling, which narrows the ground state's gap by 0.10 eV. Unless it is said below, a deep level stays put while those edges move, so its depth changes by that edge's shift.", "The defect is neutral at every Fermi level, with no level in the gap. No negative state was found to be stable in the gap (though the crossing (0/−1) lies only 0.14 eV inside the conduction band).", "At a charge of 0, it has 6 Se at 2.64 to 3.29 Å, where Bi had 6 Se at 2.73 to 3.30 Å.", "At a charge of −2 it or the atoms near it can rearrange, but the best such structure that was found misses being stable by 0.22 eV where it comes nearest: it has 6 Se at 3.00 to 3.55 Å, where Bi had 6 Se at 2.73 to 3.30 Å.", "No run was made at a positive charge, since the search stops where PBEsol shows no level of the defect's own for more holes, so such a state isn't ruled out. Not every starting structure settled in the search for a distortion that traps a hole at a charge of −2, so a lower state at a charge of −1 may have been missed.", "These further numbers aren't settled. At a charge of −1 the search for a trapped hole found one that is bound by 1.63 eV, but its level reached the gap's other edge, where this method can't follow it.", "The remaining notes are on the crystal's structure and ground state.", "Spin–orbit coupling narrows the gap in r²SCAN+rVV10 little, if at all. In our tests on such compounds of Pb, Bi or Po, that gap was typically 20 to 30% narrower than HSE06's, which may itself be too wide."]}, "run_times": {"this_property": ["Our DFT code, r²SCAN single point, 2 runs (18 atoms): 53 s (20 k-points) and 2.5 min (80 k-points) on 4 vCPUs (Intel Xeon).", "Our DFT code, r²SCAN single point with band energies (18 atoms, 20 k-points, bands at 48 k-points): 37 s on 16 vCPUs (AMD EPYC).", "Our DFT code, r²SCAN single point with band energies, 3 runs (18 atoms): from 70 s (20 k-points, bands at 6 k-points) to 82 s (60 k-points, bands at 4 k-points) on 4 vCPUs (Intel Xeon), summing to 3.9 min.", "Our DFT code, HSE06 single point with band energies (18 atoms, 24 k-points, bands at 1 k-point): 3.5 min on 32 vCPUs (AMD EPYC).", "Our DFT code, r²SCAN DFPT Γ-point phonons, permittivity and Born charges with their ground state (18 atoms, 40 k-points, further k-points of its own for the field's response): 18 min on 4 vCPUs (Intel Xeon 6975P-C).", "pydefect, finite-size charge corrections, 11 runs: 2 to 4 s each on 4 vCPUs, summing to 28 s.", "Its runs, timed or not, include those on the perfect crystal, and any on an element, but not those behind its hull of competing phases."]}}